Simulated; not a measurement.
{"formula": "Pb4Sb6S13", "space_group": "C2/m", "property": "Mössbauer parameters", "of": {"nucleus": "121Sb"}, "method": {"name": "r²SCAN+rVV10", "program": "dft", "known_error": "In our tests its isomer shifts missed 16 measured ones by 0.5 mm/s on average, and its quadrupole couplings missed 83 measured ones of various elements, three of them Sb's, by 10% in the median."}, "notes": ["The parameters are for atoms at rest. Velocities are for the γ ray of 37.13 keV. The coupling is eQVzz, for the ground level's tabulated quadrupole moment Q of −543 mb (Stone, IAEA, INDC(NDS)-0833, 2021). A site's number counts its element's sites in the structure's order.", "The isomer shift is against InSb, from the density at the nucleus by a straight line that is fitted to the measured shifts of 16 sites. In our tests that line put InSb itself at +0.47 mm/s, and not at zero. How well it ranks similar crystals hasn't been tested.", "Spin–orbit coupling is left out, which can move the gradients at and beside Pb and Sb. In our tests it moved some heavy elements' by next to nothing, and Bi's in Bi₂Se₃ by over half.", "The remaining notes are on the crystal's structure and ground state.", "Without spin–orbit coupling, a narrow gap in r²SCAN+rVV10 of a compound of Sb, Te, Hg or Tl can be too wide as well as too narrow."], "structure": {"cell": {"a": 33.232, "b": 3.926, "c": 23.794, "beta": 132.92}, "sites": [["Pb", "4i", 0.0199, 0, 0.2511], ["Pb", "4i", 0.1337, 0, 0.9894], ["Pb", "4i", 0.1659, 0, 0.4869], ["Pb", "4i", 0.1947, 0, 0.7016], ["Sb", "4i", 0.195, 0, 0.8857], ["Sb", "4i", 0.3357, 0, 0.6743], ["Sb", "4i", 0.3551, 0, 0.851], ["Sb", "4i", 0.4211, 0, 0.3118], ["Sb", "4i", 0.4396, 0, 0.5032], ["Sb", "4i", 0.4922, 0, 0.9093], ["S", "4i", 0.0516, 0, 0.4164], ["S", "4i", 0.0619, 0, 0.013], ["S", "4i", 0.0749, 0, 0.2014], ["S", "4i", 0.0792, 0, 0.6057], ["S", "4i", 0.0914, 0, 0.7786], ["S", "4i", 0.2035, 0, 0.2415], ["S", "4i", 0.2235, 0, 0.4196], ["S", "4i", 0.3065, 0, 0.8934], ["S", "4i", 0.3133, 0, 0.0527], ["S", "4i", 0.3208, 0, 0.2234], ["S", "4i", 0.34, 0, 0.4209], ["S", "4i", 0.3894, 0, 0.6371], ["S", "4i", 0.4563, 0, 0.1303]], "relaxed_in": "r²SCAN+rVV10", "starting_structure": "a calculated one from the Open Quantum Materials Database"}, "values": {"sites": {"Sb1": {"isomer_shift_mm_per_s": -6.47, "quadrupole_coupling_mm_per_s": 6.69, "Vzz_1e21_V_per_m2": -15.2, "asymmetry": 0.34, "Vzz_axis": "at 37° to its shortest bond (to S)"}, "Sb2": {"isomer_shift_mm_per_s": -5.77, "quadrupole_coupling_mm_per_s": 8.08, "Vzz_1e21_V_per_m2": -18.4, "asymmetry": 0.03, "Vzz_axis": "along c"}, "Sb3": {"isomer_shift_mm_per_s": -5.05, "quadrupole_coupling_mm_per_s": 10.59, "Vzz_1e21_V_per_m2": -24.2, "asymmetry": 0.01, "Vzz_axis": "at 26° to its shortest bond (to S)"}, "Sb4": {"isomer_shift_mm_per_s": -5.87, "quadrupole_coupling_mm_per_s": 9.81, "Vzz_1e21_V_per_m2": -22.4, "asymmetry": 0.0, "Vzz_axis": "towards a neighbouring S"}, "Sb5": {"isomer_shift_mm_per_s": -5.51, "quadrupole_coupling_mm_per_s": 10.34, "Vzz_1e21_V_per_m2": -23.6, "asymmetry": 0.01, "Vzz_axis": "at 20° to its shortest bond (to S)"}, "Sb6": {"isomer_shift_mm_per_s": -6.01, "quadrupole_coupling_mm_per_s": 8.41, "Vzz_1e21_V_per_m2": -19.2, "asymmetry": 0.01, "Vzz_axis": "towards a neighbouring S"}}, "mean_isomer_shift_mm_per_s": -5.78}, "ground_state": {"method": "r²SCAN+rVV10", "program": "dft", "energy_above_hull_meV_per_atom": 7, "magnetic_order": "none"}, "notes_on_the_results": {"notes": ["By Löwdin's projections, Sb3's valence shell holds 1.82 s and 2.42 p electrons, of which the p orbital along the axis of Vzz holds 0.93 electrons, and the two across it 0.75 each on average; Sb4's valence shell holds 1.85 s and 2.40 p electrons, of which the p orbital along the axis of Vzz holds 0.88 electrons, and the two across it 0.76 each on average; Sb5's valence shell holds 1.84 s and 2.41 p electrons, of which the p orbital along the axis of Vzz holds 0.91 electrons, and the two across it 0.75 each on average. These counts move charge from anions to cations, so they compare only between sites with like neighbours, and to about 0.03 electron. In our tests an imbalance of under 0.2 electron followed the gradient poorly. In a few test crystals an s electron was worth about −19 mm/s of shift, and a p electron +1."]}, "run_times": {"this_property": ["r²SCAN+rVV10 single point with electric field gradients (46 atoms, 40 k-points): 49 s on 16 vCPUs (AMD EPYC).", "r²SCAN+rVV10 single point (46 atoms, 40 k-points): 85 s on 16 vCPUs (AMD EPYC).", "Together these used 36 vCPU-minutes."]}}